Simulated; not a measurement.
{"formula": "Li2PtI6", "space_group": "R-3", "property": "Bader charges", "method": {"name": "r²SCAN+rVV10, with Bader's analysis of the density", "program": "our DFT code", "known_error": "In our tests on over 100 crystals, our DFT code's and VASP's mean charges of an element differed by 0.01 e in the median, and by about 0.3 e at most, in perchlorates, where our DFT code's match a calculation with all the electrons."}, "notes": ["A Bader charge is not an oxidation state: in a salt it's usually smaller, and in an alloy it also counts how the atoms share the space.", "Our own script averages the atoms' charges, and gives any maximum of the density on a bond between two like atoms of a non-metal or metalloid to those atoms.", "The values leave out spin–orbit coupling.", "The remaining notes are on the crystal's structure and ground state.", "In our tests on compounds of Rh, Ir, Pd, Pt or Au with oxygen or a halogen, the gap in r²SCAN+rVV10 was typically 30 to 50% narrower than HSE06's, which may itself be too wide.", "With spin–orbit coupling a gap in r²SCAN+rVV10 is usually too narrow, so it needn't be nearer the real one than the gap without."], "structure": {"cell": {"a": 7.084, "c": 19.697}, "sites": [["Li", "6c", 0, 0, 0.3303], ["Pt", "3a", 0, 0, 0], ["I", "18f", 0.0098, 0.313, 0.0802]], "relaxed_in": "r²SCAN+rVV10", "starting_structure": "a calculated one, made by putting other elements into a structure from the Materials Project or the Crystallography Open Database and relaxing it with the learned potential PET-OMat"}, "values": {"mean_charges_e": {"Li": 0.9, "Pt": 0.14, "I": -0.32}, "mean_basin_volumes_Å3": {"Li": 4.0, "Pt": 18.6, "I": 43.1}}, "ground_state": {"method": "r²SCAN+rVV10", "program": "our DFT code", "energy_above_hull_meV_per_atom": 0, "magnetic_order": "none"}, "run_times": {"this_property": ["Our DFT code, r²SCAN+rVV10 single point with Bader charges (9 atoms, 162 k-points): 42 s on 4 vCPUs (Intel Xeon)."]}}